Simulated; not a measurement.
{"formula": "SnSi23", "space_group": "Pm-3n", "property": "Bader charges", "method": {"name": "r²SCAN, with Bader's analysis of the density", "program": "our DFT code", "known_error": "In our tests on over 100 crystals, our DFT code's and VASP's mean charges of an element differed by 0.01 e in the median, and by about 0.3 e at most, in perchlorates, where our DFT code's match a calculation with all the electrons."}, "notes": ["Sites are numbered by element in the order of the structure's list, and are given only where an element's atoms differ by 0.05 e or more.", "A Bader charge is not an oxidation state: in a salt it's usually smaller, and in an alloy it also counts how the atoms share the space.", "Our own script averages the atoms' charges, and gives any maximum of the density on a bond between two like atoms of a non-metal or metalloid to those atoms.", "Electrons between the atoms, as in an electride, count as an atom's unless the density has a maximum there.", "The values leave out spin–orbit coupling.", "The remaining notes are on the crystal's structure and ground state.", "r²SCAN puts grey tin, the reference for Sn, about 0.1 eV per atom too far below white tin, the metal (against the real difference in Mehl et al., arXiv:2010.07168). So a metal's formation energy can be about 0.1 eV too high for each Sn atom, as our fit to measured intermetallics also finds, with a wide scatter. That changes its energy above the hull only where elemental Sn is a competing phase."], "structure": {"cell": {"a": 10.201}, "sites": [["Sn", "2a", 0, 0, 0], ["Si", "6c", 0.25, 0, 0.5], ["Si", "16i", 0.1831, 0.1831, 0.1831], ["Si", "24k", 0, 0.3085, 0.1171]], "relaxed_in": "r²SCAN", "starting_structure": "a calculated one from the Alexandria database"}, "values": {"mean_charges_e": {"Sn": 0.5, "Si": -0.02}, "charges_of_unlike_sites_e": {"Si1": 0.02, "Si2": -0.06, "Si3": -0.01}, "mean_basin_volumes_Å3": {"Sn": 22.6, "Si": 21.3}}, "ground_state": {"method": "r²SCAN", "program": "our DFT code", "energy_above_hull_meV_per_atom": 150, "magnetic_order": "none"}, "notes_on_the_results": {"notes": ["The basins leave out 4% of the cell, where the density is under 0.001 electrons per bohr³.", "The remaining notes are on the crystal's structure and ground state.", "The ground state's Fermi level lies about 0.6 eV above a gap of about 0.5 eV, with 4 electrons between them for every 48 atoms."]}, "run_times": {"this_property": ["Our DFT code, r²SCAN single point with Bader charges (48 atoms, 5×5×5 k-mesh): 25 s on 16 vCPUs (AMD EPYC)."]}}